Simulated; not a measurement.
{"formula": "Ca4PdGe3", "space_group": "Pmm2", "property": "orbital make-up of the electronic states", "method": {"name": "r²SCAN, with Löwdin's projections of the states", "program": "our DFT code", "known_error": "In our tests on 61 crystals, our DFT code and VASP agreed within 0.05 eV on a centre and 1 point on a share nine times in ten, but another choice of orbitals often changes a share by 10 to 60% of itself, and typically moves a centre by 0.1 eV, or by 0.3 for an early metal's d and 0.7 for a metal's p."}, "notes": ["Our DFT code projects the states on free atoms' orbitals, made orthogonal by Löwdin's method, and our own script averages over energy, so counts and shares are approximate.", "A shell's centre is the mean energy of the middle 80% of its filled states, over all its element's atoms, and its marks are the means around their 10% and 90% points. Its count includes its share of the bonds, so a formally empty shell has one too.", "Energies are from the Fermi level, and states are counted down to −12 eV, or −17 for Ge 4s and Ge 4p. A shell may have gaps between its marks, so its centre is a mean and needn't be a level. Weight in a distant band can pull a mark far out, and the centre too.", "Densities of states are of both spins, and are converged to about 5%, except beside narrow peaks and in dips. Those at the Fermi level are averaged over about 0.1 eV, so beside a steep edge they take in its tail.", "The rest of the states lies in shells that aren't named, such as most elements' outer s, or in no orbital, as between the atoms. Most metals' empty p shells aren't projected on, so their neighbours' counts and shares take in part of that weight.", "The empty d shell of Ca is projected on for the shares, and not for the counts.", "The d shell of Ca is wide enough to take in part of the neighbours' states, so its weight at the Fermi level can be too high."], "structure": {"cell": {"a": 4.091, "b": 4.528, "c": 10.722}, "sites": [["Ca", "1a", 0, 0, 0], ["Ca", "1b", 0, 0.5, 0.4945], ["Ca", "1c", 0.5, 0, 0.7176], ["Ca", "1d", 0.5, 0.5, 0.2208], ["Pd", "1a", 0, 0, 0.2938], ["Ge", "1b", 0, 0.5, 0.7812], ["Ge", "1c", 0.5, 0, 0.4236], ["Ge", "1d", 0.5, 0.5, 0.9311]], "relaxed_in": "r²SCAN", "starting_structure": "a calculated one from the Alexandria database"}, "values": {"filled_shells": {"Pd 4d": {"electrons_per_atom": 9.5, "centre_eV": -3.34, "lower_mark_eV": -4.1, "upper_mark_eV": -2.2}, "Ge 4s": {"electrons_per_atom": 1.6, "centre_eV": -8.5, "lower_mark_eV": -10.6, "upper_mark_eV": -4.4}, "Ge 4p": {"electrons_per_atom": 3.6, "centre_eV": -2.4, "lower_mark_eV": -5.0, "upper_mark_eV": -0.7}}, "states_at_the_fermi_level_per_eV_per_atom": 0.56, "mean_states_per_eV_per_atom_in_ranges_from_the_fermi_level": {"−1.5 to 0 eV": 0.43, "−0.3 to 0 eV": 0.46, "0 to 0.3 eV": 0.57, "0 to 1.5 eV": 0.55}, "shares_at_the_fermi_level_percent": {"Ca 3d": 39, "Ge 4p": 29, "Pd 4d": 5, "Ge 4s": 3, "the rest": 24}, "states_at_the_fermi_level_per_eV_per_atom_of_its_element": {"Ca 3d": 0.44, "Pd 4d": 0.21, "Ge 4s": 0.04, "Ge 4p": 0.43}}, "ground_state": {"method": "r²SCAN", "program": "our DFT code", "energy_above_hull_meV_per_atom": 66, "magnetic_order": "none"}, "notes_on_the_results": {"notes": ["Within 1.5 eV of the Fermi level the density of states, per eV and atom and averaged over about 0.1 eV, is highest (0.65) at −1.40 eV. Within 1.5 eV of the Fermi level it is lowest (0.30) at −0.70 eV."]}, "run_times": {"this_property": ["Our DFT code, r²SCAN single point with density of states, 2 runs (8 atoms, 288 k-points, 1,440-point k-mesh for the density of states): 40 to 45 s each on 16 vCPUs (AMD EPYC).", "Of these, the runs added for the analysis of the shells (methods run: r²SCAN) used 12 vCPU-minutes.", "Of these, the runs added for the analysis of the Fermi level (methods run: r²SCAN) used 11 vCPU-minutes.", "A calculation may also rest on runs that weren't added for it."]}}